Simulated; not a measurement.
{"formula": "SrAs", "space_group": "Immm", "property": "relaxed structure and formation energy", "method": {"name": "r²SCAN+rVV10", "program": "dft"}, "notes": ["A learned potential took the relaxation's first steps, and DFT finished it. No distortion of lower symmetry was looked for, except any that an order of spins or orbitals brings, so the crystal may be unstable against one.", "The hull is built from a list of measured and predicted phases of these elements, in the same method. Most of those were relaxed by a learned potential and then loosely by DFT, which in a few left the potential's cell as it was.", "The formation energy is relative to fcc Sr (ferromagnetic in r²SCAN+rVV10, unlike the real metal; the moments lower that metal by about 8 meV per Sr atom) and grey As."], "caution": "Some of these results are doubtful; see the notes after them.", "structure": {"cell": {"a": 4.624, "b": 6.774, "c": 8.25}, "sites": [["Sr", "4i", 0, 0, 0.2771], ["As", "4g", 0, 0.3164, 0]], "relaxed_in": "r²SCAN+rVV10", "before_relaxation": {"source": "a calculated one from the Alexandria database", "space_group": "Immm", "cell": {"a": 4.665, "b": 6.837, "c": 8.333}, "sites": [["Sr", "4i", 0, 0, 0.2781], ["As", "4g", 0, 0.3156, 0]]}}, "values": {"formation_energy_eV_per_atom": -1.205, "energy_above_hull_meV_per_atom": 92, "cohesive_energy_eV_per_atom": 3.71, "band_gap_eV": 0.06, "gap_is_direct": false, "least_direct_gap_eV": 0.81, "density_g_per_cm3": 4.18, "volume_Å3_per_atom": 32.3, "magnetic_order": "none", "dimensions_of_bonding": 3, "is_polar": false, "nearest_neighbours_Å": {"As–As": 2.49, "Sr–As": 3.13}, "neighbours": {"Sr": "6 As (2 at 3.13 and 4 at 3.21 Å)", "As": "1 As at 2.49 Å and 6 Sr (2 at 3.13 and 4 at 3.21 Å)"}, "shortest_distances_of_other_pairs_Å": {"Sr–Sr": 3.68}, "lowest_mixture_of_other_formulas": [{"formula": "Sr5As4", "space_group": "Cmce", "share_of_atoms": 0.562, "formation_energy_eV_per_atom": -1.361, "structure_is_by_analogy": true}, {"formula": "Sr3As4", "space_group": "Fdd2", "share_of_atoms": 0.438, "formation_energy_eV_per_atom": -1.163, "structure_is_from": "the Materials Project"}], "energy_above_that_mixture_meV_per_atom": 69}, "notes_on_the_results": {"notes": ["With a gap as narrow as this crystal's, r²SCAN+rVV10 can put the wrong valley lowest, as it does in Ge.", "Through its 6 As, Sr shares a face with 1 Sr, edges with 9 Sr, and corners with 8 Sr (Sr–As–Sr 133°).", "The crystal lies 92 meV per atom above another structure of this formula, one from the Materials Project in space group P-62m. That structure has a formation energy of −1.297 eV per atom and 30.6 Å³ per atom, and is listed with 12 atoms in its primitive cell. On its own mesh of k-points, that structure's gap is 0.3 eV in r²SCAN+rVV10 (a full calculation, which looks between those k-points, may find it up to 1 eV narrower, or closed). The Materials Project or the COD lists a sample in that space group.", "No moments survive from a start with parallel spins.", "The band gap is indirect, from the zone-boundary point k = (0, 0, 1) to a point near k = (0, 0.5, 0). The least direct gap lies at a point near k = (0, 0.54, 0). Here k is in the reciprocal axes of the conventional cell.", "In r²SCAN+rVV10, a gap as narrow as this crystal's is often half the real one, or less."], "on_the_method": {"known_error": "On compounds with a large volume per atom in our tests, it missed measured formation enthalpies by 0.06 eV per atom and volumes by 1.7% on average. Its competing phases and elements may have used any of our builds. Put on one zero, their energies agreed within 0.13 meV per atom in nine of ten, but about one magnetic run in fifty ended in another state."}}, "run_times": {"relaxation_and_ground_state": ["The learned potential PET-MAD, first guess at the structure, which DFT may not use (4 atoms): 11 s on 4 vCPUs (Intel Xeon).", "r²SCAN+rVV10 single point, 3 runs (4 atoms): from 5 s (75 k-points, spin-polarised) to 8 s (288 k-points, spin-polarised, light settings) on 4 vCPUs (Intel Xeon), summing to 18 s.", "r²SCAN+rVV10 relaxation, 2 runs (4 atoms): 6 s (144 k-points, 5 steps) and 6 s (288 k-points, 2 steps) on 4 vCPUs (Intel Xeon).", "r²SCAN+rVV10 relaxation (4 atoms, 1,728 k-points, 4 steps): 12 s on 16 vCPUs (Intel Xeon).", "r²SCAN+rVV10 single point with band energies (4 atoms, 360 k-points, bands at 286 k-points): 9 s on 16 vCPUs (Intel Xeon).", "r²SCAN+rVV10 single point with band energies (4 atoms, 360 k-points, bands at 12 k-points): 8 s on 4 vCPUs (Intel Xeon).", "Together these used 8.9 vCPU-minutes."]}}